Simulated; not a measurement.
{"formula": "Bi2O2(TeO3)", "space_group": "Aem2", "property": "point defect", "of": {"defect": "Te vacancy"}, "method": {"name": "HSE06 supercell at one k-point, with the atoms held where r²SCAN+rVV10 left them after a search in PBEsol, and corrected for its size", "program": "VASP 6.6.1, with our DFT code for the band gap and the permittivities, and pydefect 0.10.1 for the correction", "known_error": "This sort of defect wasn't checked systematically, but donors' levels deeper than 0.1 eV were 0.3 eV from measured ones on average, and anion vacancies' 0.5 eV."}, "notes": ["Charges from +2 to −4 were calculated, in a supercell of 96 atoms whose images lie 11.5 Å apart. There, at one mean-value k-point, away from Γ, VASP relaxed 50 defect structures with PBEsol, and then, with r²SCAN+rVV10, the best at each charge that the defect held. A relaxation stops, often at its first step in the second functional, once it is predicted to gain under 4 meV more in the first or 8 meV in the second, and that gain is counted. One that runs out of steps may have up to 50 meV left. The size correction (after Kumagai and Oba) uses a static permittivity of 17 to 51 by axis.", "Each charge's spin was chosen at a k-point that splits degenerate levels, and in PBEsol unless another came close there, so a higher one may be the true one. Only the nearest neighbours are listed, so longer bonds may be left out.", "In such a compound of Bi, HSE06's gap may be too wide as well as too narrow, and the levels' depths err with it.", "The remaining notes are on the crystal's structure and ground state.", "Without spin–orbit coupling, a wide gap in r²SCAN+rVV10 of an oxide of Bi is typically within about 10% of the measured edge of absorption."], "caution": "Some of these results are doubtful; see the notes after them.", "structure": {"cell": {"a": 11.542, "b": 16.442, "c": 5.497}, "sites": [["Bi", "4c", 0.1208, 0.25, 0], ["Bi", "4c", 0.3763, 0.25, 0.4822], ["Bi", "8d", 0.1088, 0.085, 0.4682], ["Te", "8d", 0.3685, 0.0797, 0.9602], ["O", "4a", 0, 0, 0.2671], ["O", "4c", 0.2095, 0.25, 0.3492], ["O", "8d", 0.0186, 0.1606, 0.1884], ["O", "8d", 0.2349, 0.0454, 0.1216], ["O", "8d", 0.2965, 0.1593, 0.7682], ["O", "8d", 0.4336, 0.1449, 0.2061]], "relaxed_in": "r²SCAN+rVV10", "starting_structure": "a measured one from the Crystallography Open Database"}, "values": {"host_band_gap_eV": 3.14, "stable_charges": [2, 1, -1, -4], "further_charges_may_be_stable": true, "transition_levels": [{"charges": "+2/+1", "above_valence_band_eV": 1.26, "below_conduction_band_eV": 1.88}, {"charges": "+1/-1", "above_valence_band_eV": 1.54, "below_conduction_band_eV": 1.6}, {"charges": "-1/-4", "above_valence_band_eV": 1.7, "below_conduction_band_eV": 1.44}]}, "ground_state": {"method": "r²SCAN+rVV10", "program": "our DFT code", "energy_above_hull_meV_per_atom": 0, "magnetic_order": "none"}, "notes_on_the_results": {"notes": ["VASP then ran HSE06 on eight of the defect's structures and on the perfect cell, with the atoms held. Those are the states that were stable in r²SCAN or might become so, and the hybrid hasn't tested any other charge. The valence-band top is the perfect cell's highest level, moved by r²SCAN's step from its k-point to the true top, and the gap of 3.1 eV is HSE06's by our DFT code. These values leave out spin–orbit coupling, which narrows the ground state's gap by 0.07 eV.", "As the Fermi level rises through the gap, the defect's charge goes from +2 to +1, then −1, then −4. (+2/+1) lies 1.26 eV above the valence-band top and 1.88 eV below the conduction-band bottom. (+1/−1) lies 1.54 eV above the valence-band top and 1.60 eV below the conduction-band bottom. It takes more than one electron at once (negative U), and there the charge 0 lies 0.15 eV higher. (−1/−4) lies 1.70 eV above the valence-band top and 1.44 eV below the conduction-band bottom. It takes more than one electron at once (negative U), and there the charge −2 lies 0.06 eV higher and −3 lies 0.46 eV higher.", "Counting from the valence-band top, the study from r²SCAN+rVV10's energies, in the same gap, has (+2/+1) at 1.23 eV; (+1/−1) at 1.38 eV; (−1/−4) at 1.59 eV.", "At a charge of −4, its 3 nearest O (at first 1.87 Å away) move by 0.5 to 0.7 Å outwards. At a charge of −1, with one unpaired electron and 94% of the atoms' spin on two O, one O atom nearby moves 1.2 Å, and then has 1 O at 1.32 Å, while one other O atom moves 0.8 Å away from the site. At a charge of +1, with one unpaired electron and 95% of the atoms' spin on two O, one O atom nearby moves 2.2 Å, and then has 1 Te at 1.79 Å, while one other O atom moves 1.3 Å, and two O have formed a bond of 1.31 Å. At a charge of +2, with two unpaired electrons and 96% of the atoms' spin on two O, one O atom nearby moves 2.1 Å, and then has 1 Te at 1.82 Å, while one other O atom moves 1.2 Å towards the site, and two O have formed a bond of 1.24 Å.", "At a charge of +2, HSE06 leaves a force of 2.3 eV/Å, net of any in the perfect cell, on an atom, so that state might gain up to some tenths of an eV by relaxing.", "At a charge of 0 at least one starting structure didn't settle, or rearranged the whole cell, and is left out. At a charge of −2 or above, the vacancy's holes can bond the anions around it in many ways. So further starting structures brought those anions together, or moved one towards the empty site. The most promising new structures, if any, were also relaxed in r²SCAN+rVV10, and count where it finds them clearly lower. A still lower one isn't ruled out."]}, "run_times": {"this_property": ["Our DFT code, r²SCAN single point (32 atoms, 24 k-points): 40 s on 4 vCPUs (Intel Xeon 6975P-C).", "Our DFT code, r²SCAN single point (32 atoms, 96 k-points): 19 s on 16 vCPUs (AMD EPYC).", "Our DFT code, r²SCAN single point with band energies, 3 runs (32 atoms): from 35 s (48 k-points, bands at 4 k-points) to 1.9 min (24 k-points, bands at 28 k-points) on 4 vCPUs, summing to 3.4 min.", "Our DFT code, HSE06 single point with band energies (32 atoms, 24 k-points, bands at 1 k-point): 2.4 min on 32 vCPUs (AMD EPYC).", "Our DFT code, r²SCAN DFPT Γ-point phonons, permittivity and Born charges with their ground state (32 atoms, 45 k-points, further k-points of its own for the field's response): 11 s on one H100 GPU.", "Our DFT code, r²SCAN DFPT Γ-point phonons with their ground state (32 atoms, 120 k-points): 6.2 min on 16 vCPUs (AMD EPYC).", "pydefect, finite-size charge corrections, 58 runs: 2 to 8 s each on 4 vCPUs, summing to 2.8 min.", "Its runs, timed or not, include those on the perfect crystal, and the semilocal search for the defect's structures."]}}